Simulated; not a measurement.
{"formula": "BaAgSeF", "space_group": "P4/nmm", "property": "point defect", "of": {"defect": "K on Ba's site"}, "method": {"name": "DD-RSH-CAM supercell at one k-point, with the atoms held where r²SCAN left them after a search in PBEsol, and corrected for its size", "program": "VASP 6.6.1, with our DFT code for the band gap and the permittivities, and pydefect 0.10.1 for the correction", "known_error": "Four deep acceptors' levels were 0.4 to 1.2 eV deeper than measured."}, "notes": ["Charges from +1 to −1 were calculated, in a supercell of 48 atoms whose images lie 9.7 Å apart. There, at one mean-value k-point, away from Γ, VASP relaxed seven defect structures with PBEsol, and then, with r²SCAN, the best at each charge that the defect held. A relaxation stops, often at its first step in the second functional, once it is predicted to gain under 4 meV more in the first or 8 meV in the second, and that gain is counted. One that runs out of steps may have up to 50 meV left. The size correction (after Kumagai and Oba) uses a static permittivity of 12.7 to 14.8 by axis.", "Only the nearest neighbours are listed, so longer bonds may be left out.", "A shallow level's depth isn't the hybrid's own, since the model takes its mass and permittivity from the study in r²SCAN. In our tests on seven alkali halides, DD-RSH-CAM's gap was within 0.45 eV of the measured one in five, and 0.8 and 1.3 eV too wide in the two fluorides. So this gap may be too wide, and levels may lie nearer one edge or both than is given.", "The remaining notes are on the crystal's structure and ground state.", "r²SCAN puts Cu's and Ag's filled d levels too high, so such a compound's gap is typically 0.6 to 1.1 eV too narrow, and can close."], "caution": "Some of these results are doubtful; see the notes after them.", "structure": {"origin_choice": 2, "cell": {"a": 4.354, "c": 9.489}, "sites": [["Ag", "2a", 0.75, 0.25, 0], ["Ba", "2c", 0.25, 0.25, 0.3411], ["Se", "2c", 0.25, 0.25, 0.8185], ["F", "2b", 0.75, 0.25, 0.5]], "relaxed_in": "r²SCAN", "starting_structure": "a calculated one from the Materials Project"}, "values": {"host_band_gap_eV": 3.02, "stable_charges": [0, -1], "transition_levels": [{"charges": "0/-1", "above_valence_band_eV": 0.07, "below_conduction_band_eV": 2.94, "kind": "shallow acceptor"}]}, "ground_state": {"method": "r²SCAN", "program": "our DFT code", "energy_above_hull_meV_per_atom": 0, "magnetic_order": "none"}, "notes_on_the_results": {"notes": ["VASP then ran DD-RSH-CAM on two of the defect's structures and on the perfect cell, with the atoms held. Those are the states that were stable in r²SCAN or might become so, and the hybrid hasn't tested any other charge. The valence-band top is the perfect cell's highest level, moved by r²SCAN's step from its k-point to the true top, and the gap of 3.0 eV is DD-RSH-CAM's by our DFT code. DD-RSH-CAM's share of exact exchange falls from 100% at short range to 20% at long range, which is the inverse of the crystal's electronic permittivity, and is half way between at 0.4 Å.", "As the Fermi level rises through the gap, the defect's charge goes from 0 to −1. (0/−1) is shallow: no deeper state of its hole was found, and a hydrogen-like model with a calculated band mass of 1.1 free-electron masses binds it by roughly 0.075 eV. No positive state was found to be stable in the gap.", "Counting from the valence-band top, the study from r²SCAN's energies, in HSE06's gap of 2.3 eV, has (0/−1) shallow, about 0.075 eV from the valence-band top by a hydrogen-like model.", "At a charge of −1, it has 4 F at 2.72 Å and 4 Se at 3.52 Å, where Ba had 4 F at 2.65 Å and 4 Se at 3.43 Å.", "In DD-RSH-CAM some of the charge is in a band at a charge of 0, so that state is left out.", "These further numbers aren't settled. A state at a charge of 0 isn't counted, since some of the charge is in a band. If it is counted, then by DD-RSH-CAM's own states, at 0 and −1, (0/−1) lies 0.47 eV above the valence-band top. The energy of so spread a hole depends on the cell. At its one k-point, the perfect crystal's highest filled level lies 0.12 eV below the valence-band top, and the hole gains up to 0.34 eV by exchange with itself."]}, "run_times": {"this_property": ["Our DFT code, r²SCAN DFPT permittivity and Born charges with their ground state (8 atoms, 72 k-points, further k-points of its own for the field's response): 2.1 min on 4 vCPUs (Intel Xeon).", "Our DFT code, RPA@r²SCAN dielectric matrix at one q-point with its ground state (8 atoms, 4 k-points, 751 empty bands, 150 eV screening cutoff): 17 s on 16 vCPUs (Intel Xeon).", "Our DFT code, DD-RSH-CAM single point (8 atoms, 64 k-points): 40 s on 16 vCPUs (Intel Xeon).", "Our DFT code, r²SCAN single point (8 atoms, 64 k-points): 11 s on 4 vCPUs (AMD EPYC).", "Our DFT code, HSE06 single point (8 atoms, 64 k-points): 13 s on 16 vCPUs (AMD EPYC).", "Our DFT code, r²SCAN single point with band energies (8 atoms, 147 k-points, bands at 4 k-points): 11 s on 4 vCPUs (AMD EPYC).", "Our DFT code, r²SCAN DFPT Γ-point phonons, permittivity and Born charges with their ground state (8 atoms, 72 k-points, further k-points of its own for the field's response): 31 s on 16 vCPUs (AMD EPYC).", "pydefect, finite-size charge corrections, 7 runs: 2 to 3 s each on 4 vCPUs, summing to 20 s.", "Its runs, timed or not, include those on the perfect crystal, and the semilocal search for the defect's structures."]}}